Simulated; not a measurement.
{"formula": "TbTaO4", "space_group": "C2/c", "property": "effective masses", "method": {"name": "r²SCAN without spin–orbit coupling or phonons, as the bare bands' conductivity masses, averaged over each edge's carriers at 300 K", "program": "Our DFT code and BoltzTraP2 26.3.1", "known_error": "We have no test with 4f electrons in the core, and in our tests against HSE06 with spin–orbit coupling, r²SCAN's mean masses were 8% off for the electrons of 12 semiconductors and 13% off for the holes of nine, which were mostly too light."}, "notes": ["A carrier's mass is the harmonic mean over directions.", "The distance to the next band is the least at one k-point, among the states within 0.1 eV of the edge.", "Spin–orbit coupling on its heavy atoms can change the masses markedly.", "Real 4f levels, which are left out, can lie within the gap, and then take the place of a band edge.", "Coordinates of k are in the reciprocal axes of the conventional cell.", "The remaining notes are on the crystal's structure and ground state.", "Tb is calculated as trivalent, with its 4f electrons held in the core, so their moment and levels are left out. Its PAW file is pslibrary's, regenerated with an added f projector that was set by agreement with VASP.", "Tb's filled 4f level can really lie above the anions' bands, and narrow the gap greatly.", "The gap in r²SCAN is usually too narrow, unless a real 4f level lies inside it.", "The ground state's values with spin–orbit coupling are our DFT code's without it, plus the changes that VASP finds in r²SCAN, since our DFT code can't add it with our PAW files that hold 4f electrons in the core."], "structure": {"cell": {"a": 7.01, "b": 10.995, "c": 5.07, "beta": 130.61}, "sites": [["Tb", "4e", 0, 0.1313, 0.25], ["Ta", "4e", 0, 0.6017, 0.25], ["O", "8f", 0.1564, 0.2905, 0.6602], ["O", "8f", 0.2421, 0.4686, 0.21]], "relaxed_in": "r²SCAN", "starting_structure": "a calculated one from the Materials Project"}, "values": {"electron_mass_mₑ": 1.5, "electron_masses_by_direction_mₑ": {"at 2° from c": 1.0, "at 2° from the normal to the bc plane": 1.8, "along b": 1.9}, "electron_density_of_states_mass_mₑ": 2.9, "effective_density_of_conduction_states_at_300_K_per_cm3": 1.3e+20, "conduction_bottom_at": "zone-boundary point k = (0, 1, 0)", "distance_to_the_next_conduction_band_eV": 0.07, "hole_mass_mₑ": 2.2, "hole_masses_by_direction_mₑ": {"at 10° from the normal to the ab plane": 1.1, "at 10° from a": 3.0, "along b": 6.3}, "hole_density_of_states_mass_mₑ": 2.7, "effective_density_of_valence_states_at_300_K_per_cm3": 1.1e+20, "valence_top_at": "Γ", "distance_to_the_next_valence_band_eV": 0.19}, "ground_state": {"method": "r²SCAN", "program": "our DFT code", "energy_above_hull_meV_per_atom": 0, "magnetic_order_without_4f_moments": "none"}, "run_times": {"this_property": ["Our DFT code, r²SCAN single point with band energies, 5 runs (12 atoms, 75 k-points): from 8 s (bands at 257 k-points) to 14 s (bands at 299 k-points) on 16 vCPUs (AMD EPYC), summing to 54 s.", "BoltzTraP2, band interpolation and Boltzmann transport (12 atoms, 6 bands, 626 irreducible k-points): 9 s on 4 vCPUs (Intel Xeon).", "Together these used 15 vCPU-minutes."]}}